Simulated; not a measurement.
{"formula": "BAsO4", "space_group": "I-4", "property": "point defect", "of": {"defect": "As vacancy"}, "method": {"name": "HSE06 supercell at one k-point, with the atoms held where r²SCAN left them after a search in PBEsol, and corrected for its size", "program": "VASP 6.6.1, with our DFT code for the band gap and the permittivities, and pydefect 0.10.1 for the correction"}, "notes": ["Charges from +3 to −5 were calculated, in a supercell of 78 atoms whose images lie 10.0 Å apart. There, at one mean-value k-point, away from Γ, VASP relaxed 55 defect structures with PBEsol, and then, with r²SCAN, the best at each charge that the defect held. A relaxation stops, often at its first step in the second functional, once it is predicted to gain under 4 meV more in the first or 8 meV in the second, and that gain is counted. One that runs out of steps may have up to 50 meV left. The size correction (after Kumagai and Oba) uses a static permittivity of 5.1 to 6.0 by axis.", "The remaining notes are on the crystal's structure and ground state.", "The gap in r²SCAN is typically 20 to 30% too narrow, by our tests."], "caution": "Some of these results are doubtful; see the notes after them.", "structure": {"cell": {"a": 4.486, "c": 6.813}, "sites": [["B", "2a", 0, 0, 0], ["As", "2c", 0, 0.5, 0.25], ["O", "8g", 0.1579, 0.2246, 0.1175]], "relaxed_in": "r²SCAN", "starting_structure": "a measured one from the Crystallography Open Database"}, "values": {"stable_charges": null, "transition_levels": null}, "ground_state": {"method": "r²SCAN", "program": "our DFT code", "energy_above_hull_meV_per_atom": 0, "magnetic_order": "none"}, "notes_on_the_results": {"notes": ["VASP then ran HSE06 on nine of the defect's structures and on the perfect cell, with the atoms held. Those are the states that were stable in r²SCAN or might become so, and the hybrid hasn't tested any other charge. The valence-band top is the perfect cell's highest level, moved by r²SCAN's step from its k-point to the true top, and the gap of 6.9 eV is HSE06's by our DFT code.", "Its levels in HSE06 aren't settled, since not every run finished soundly.", "Counting from the valence-band top, the study from r²SCAN's energies, in the same gap, has (+3/+2) at 1.82 eV; (+2/+1) at 1.95 eV; (+1/−1) at 3.49 eV; (−1/−3) at 4.53 eV; (−3/−5) at 5.44 eV.", "These further numbers aren't settled. By HSE06's own states, at +3, +2, +1, 0, −1, −2, −3 and −5, (+3/+1) lies 1.71 eV above the valence-band top, (+1/−1) lies 3.30 eV below the conduction-band bottom, (−1/−3) lies 2.26 eV below the conduction-band bottom and (−3/−5) lies 1.33 eV below the conduction-band bottom.", "The remaining notes are on the crystal's structure and ground state.", "An estimate puts this formula's other structure higher. It rests on a stored DFT result in our DFT code's r²SCAN+rVV10, shifted by a fit to the scale of our DFT code's r²SCAN. Only the shift depends on a structure that a learned potential relaxed."], "on_the_method": {"known_error": "This sort of defect wasn't checked systematically, but donors' levels deeper than 0.1 eV were 0.3 eV from measured ones on average, and anion vacancies' 0.5 eV."}}, "run_times": {"this_property": ["Our DFT code, r²SCAN single point (6 atoms, 5×5×5 k-mesh): 4 s on 4 vCPUs (Intel Xeon 6975P-C).", "Our DFT code, HSE06 single point with band energies (6 atoms, 75 k-points, bands at 2 k-points): 12 s on 16 vCPUs (Intel Xeon).", "Our DFT code, r²SCAN single point with band energies (6 atoms, 7×7×7 k-mesh, bands at 4 k-points): 6 s on 4 vCPUs (Intel Xeon).", "Our DFT code, r²SCAN DFPT Γ-point phonons, permittivity and Born charges with their ground state (6 atoms, 5×5×5 k-mesh, further k-points of its own for the field's response): 17 s on 4 vCPUs (AMD EPYC).", "pydefect, finite-size charge corrections, 71 runs: 2 to 4 s each on 4 vCPUs, summing to 2.8 min.", "Its runs, timed or not, include those on the perfect crystal, and the semilocal search for the defect's structures."]}}